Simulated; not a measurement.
{"formula": "GdV0.5Ga0.5O3", "space_group": "Pnma", "property": "random alloy", "of": {"alloy": "GdV1-xGaxO3", "x": 0.5}, "method": {"name": "r²SCAN+U (U = 1 eV on V) on a special quasirandom cell of 80 atoms, at 0 K and without the entropy of mixing; the gap is HSE06's without spin–orbit coupling, from that cell's highest filled level to its lowest empty one", "program": "The DFT code, and icet 4.0 for the arrangement", "known_error": "In our tests on seven magnetic oxides of Ti or V, HSE06's gap was 0.9 to 2.2 eV wider than the measured one."}, "notes": ["The gap is that of one small arrangement, whose outermost levels may lie on a few atoms, so it can differ in a larger cell.", "r²SCAN+U can choose the wrong magnetic order for an end member, or give one to a crystal that really has none.", "The distances are means over each shared site's 6 nearest atoms."], "caution": "Some of these results are doubtful; see the notes after them.", "structure": {"cell": {"a": 5.609, "b": 7.593, "c": 5.336}, "sites": [["Gd", "4c", 0.0641, 0.25, 0.4827], [{"V": 0.5, "Ga": 0.5}, "4a", 0, 0, 0], ["O", "4c", 0.4692, 0.25, 0.6], ["O", "8d", 0.1991, 0.5518, 0.6967]], "relaxed_in": "r²SCAN+U", "starting_structure": "one between the relaxed GdVO3 and GdGaO3, both begun in the structure of GdVO3, which is a calculated one from the Materials Project"}, "values": {"band_gap_eV": 2.72, "mixing_energy_meV_per_atom": 1.3, "interaction_parameter_eV_per_shared_site": 0.026, "formation_energy_eV_per_atom": -3.129, "net_spin_moment_μB_per_atom": 1.2, "mean_sizes_of_spin_moments_in_atomic_spheres_μB": {"Gd": 6.85, "V": 1.5}, "density_g_per_cm3": 7.76, "volume_Å3_per_atom": 11.36, "volume_above_vegards_law_percent": -0.1, "mean_nearest_neighbour_distances_Å": {"V–O": 2.02, "Ga–O": 1.99}}, "ground_state": {"method": "r²SCAN+U", "program": "dft", "energy_above_hull_meV_per_atom": 14}, "notes_on_the_results": {"notes": ["Those differ slightly, which adds to the error of any difference between the runs, and can by itself fail a check.", "Among measured and predicted phases the hull is of GdVO3 (Pnma), Gd3Ga5O12 (Ia-3d) and Gd3GaO6 (Cmc2_1), and lies 13 meV per atom below the end members in this structure, from which the mixing energy is taken.", "The cell's spins were started in the ferrimagnetic order that was found for GdVO3, with its ions' orbitals filled as in the end members. Another cell, which was started in GdGaO3's order, gave a mixing energy of 3.0 meV per atom, at x = 0.5. No other start was tried, so a lower state may exist, and a real alloy's spins may be disordered. The mixing energy is taken from each end member's own lowest state, which for GdGaO3 is antiferromagnetic.", "Of its spins, 8 of the 8 on V ended against the net moment, and none had turned over.", "The structure is the supercell's average, in GdVO3's symmetry, and the atoms lie up to 0.06 Å from its sites. A learned potential took the relaxation's first steps, and DFT finished it.", "The formation energy is relative to ferromagnetic hcp Gd, α-Ga, V's fitted energy and O₂'s fitted energy."]}, "run_times": {"this_property": ["r²SCAN+U single point, 12 runs (20 atoms, spin-polarised): from 8 s (24 k-points, light settings) to 2.1 min (180 k-points) on 4 vCPUs, summing to 13 min.", "r²SCAN+U single point, 33 runs (spin-polarised, light settings): from 15 s to 1.8 min (both of those: 20 atoms, 90 k-points) on 16 vCPUs, summing to 22 min.", "r²SCAN+U search for the lowest filling of the orbitals, 2 runs (20 atoms, 18 k-points, spin-polarised, light settings): 48 s to 13 min each on 4 vCPUs (Intel Xeon).", "r²SCAN+U relaxation, 2 runs (20 atoms, spin-polarised): 80 s (36 k-points, 9 steps) and 5.1 min (180 k-points, 5 steps) on 4 vCPUs (Intel Xeon).", "r²SCAN+U relaxation (20 atoms, 90 k-points, spin-polarised, 4 steps): 23 s on 16 vCPUs (AMD EPYC).", "r²SCAN+U single point with band energies (20 atoms, 180 k-points, bands at 117 k-points, spin-polarised): 4 s on one H100 GPU.", "r²SCAN+U single point with band energies (20 atoms, 180 k-points, bands at 42 k-points, spin-polarised): 88 s on 4 vCPUs (Intel Xeon Platinum 8488C).", "The learned potential PET-OMat, first guess at the structure, which DFT may not use (20 atoms): 9 s on 4 vCPUs (AMD EPYC).", "r²SCAN single point, 12 runs (20 atoms, spin-polarised): from 22 s (36 k-points, light settings) to 30 s (54 k-points) on 4 vCPUs (Intel Xeon), summing to 5.1 min.", "r²SCAN single point, 12 runs (spin-polarised): from 6 s (40 atoms, 24 k-points, light settings) to 29 s (20 atoms, 200 k-points) on 16 vCPUs, summing to 2.4 min.", "r²SCAN relaxation, 3 runs (20 atoms, 36 k-points, spin-polarised): from 12 s (2 steps) to 22 s (6 steps) on 16 vCPUs (Intel Xeon), summing to 55 s.", "r²SCAN single point with band energies, 2 runs (20 atoms, 200 k-points, spin-polarised): 19 s (bands at 15 k-points) and 57 s (bands at 73 k-points) on 16 vCPUs.", "The learned potential PET-OMat, relaxations of the shaken end members, with the choice of their supercell (80 atoms): 25 s on 4 vCPUs (AMD EPYC).", "icet and the learned potential PET-OMat, search for a special quasirandom structure, and its relaxation to start DFT from (80 atoms): 36 s on 4 vCPUs (AMD EPYC).", "r²SCAN+U relaxation, 2 runs (80 atoms, spin-polarised): 28 min (48 k-points, 2 steps) and 36 min (3×3×3 k-mesh, 7 steps) on 16 vCPUs (Intel Xeon).", "r²SCAN+U single point (80 atoms, 48 k-points, spin-polarised): 25 min on 16 vCPUs (Intel Xeon).", "r²SCAN+U relaxation, unconverged (80 atoms, 3×3×3 k-mesh, spin-polarised, 6 steps): 30 min on 16 vCPUs (Intel Xeon).", "r²SCAN+U relaxation (80 atoms, 3×3×3 k-mesh, spin-polarised, 7 steps): 1.9 h on 16 vCPUs (Intel Xeon).", "r²SCAN+U single point (80 atoms, 48 k-points, spin-polarised): 43 min on 32 vCPUs (Intel Xeon).", "r²SCAN+U single point with band energies, 2 runs (80 atoms, 48 k-points, bands at 37 k-points, spin-polarised): 26 to 53 min each on 16 vCPUs (Intel Xeon).", "r²SCAN+U single point with band energies (80 atoms, 48 k-points, bands at 37 k-points, spin-polarised): 73 min on 32 vCPUs (Intel Xeon).", "r²SCAN+U single point with band energies (80 atoms, 48 k-points, bands at 7 k-points, spin-polarised): 3.2 h on 16 vCPUs (Intel Xeon).", "HSE06 single point (80 atoms, 8 k-points, spin-polarised): 12 min on 32 vCPUs (Intel Xeon).", "Together these used 212 vCPU-hours and 4 s of an H100.", "Its runs, timed or not, include those on its pure end members."]}}